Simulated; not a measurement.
{"formula": "Tl2ReBr4Cl2", "space_group": "C2/m", "property": "electric field gradients and quadrupole couplings", "method": {"name": "r²SCAN+rVV10", "program": "dft", "known_error": "In our tests on 74 crystals, none a known magnet or with a U, 83 quadrupole couplings lay typically 10% from the measured ones, but small ones can be far off, and in four salts with nearly degenerate d orbitals Fe's Mössbauer splittings were mostly 1.6 to 3 times too large."}, "notes": ["The gradients are for atoms at rest. Vzz is the tensor's principal value of largest size. A coupling is the size of eQVzz/h, for the isotope's tabulated quadrupole moment Q (Stone, IAEA, INDC(NDS)-0833, 2021). The gradients are calculated with harder PAW data than usual, which can change the gradients at elements other than Re by about a tenth.", "Spin–orbit coupling is left out, which can move the gradients at and beside Tl and Re. In our tests it moved some heavy elements' by next to nothing, and Bi's in Bi₂Se₃ by over half.", "The gradients are those of the magnetic state, whose order, uneven filling of the orbitals or slight distortion can give a site a gradient or an asymmetry that the structure's symmetry forbids. Where it makes a site's atoms differ, the largest is given. An NQR line leaves out the hyperfine field of that order, which would split it.", "The remaining notes are on the crystal's structure and ground state.", "Without a U, the gap in r²SCAN+rVV10 of a compound with moments on an open d shell can be several times too narrow.", "With spin–orbit coupling a gap in r²SCAN+rVV10 is usually too narrow, so it needn't be nearer the real one than the gap without.", "The magnetic orders were compared without spin–orbit coupling, which is strong on Re, and can change which is lowest.", "r²SCAN+rVV10 can choose the wrong magnetic order, or give one to a crystal that really has none."], "caution": "Some of these results are doubtful; see the notes after them.", "structure": {"cell": {"a": 12.024, "b": 7.243, "c": 7.376, "beta": 127.24}, "sites": [["Tl", "4i", 0.2488, 0, 0.7277], ["Re", "2a", 0, 0, 0], ["Br", "8j", 0.0227, 0.2444, 0.7822], ["Cl", "4i", 0.2436, 0, 0.2805]], "relaxed_in": "r²SCAN+rVV10", "starting_structure": "a calculated one from the Alexandria database"}, "values": {"sites": {"Tl": {"Vzz_1e21_V_per_m2": 2.55, "asymmetry": 0.84}, "Re": {"Vzz_1e21_V_per_m2": -10.3, "asymmetry": 0.06, "Vzz_axis": "towards a neighbouring Cl", "isotope": "187Re", "quadrupole_coupling_size_MHz": 485, "highest_NQR_line_MHz": 145}, "Br": {"Vzz_1e21_V_per_m2": 27.8, "asymmetry": 0.11, "isotope": "79Br", "quadrupole_coupling_size_MHz": 207, "highest_NQR_line_MHz": 104}, "Cl": {"Vzz_1e21_V_per_m2": 13.2, "asymmetry": 0.0, "isotope": "35Cl", "quadrupole_coupling_size_MHz": 26.0, "highest_NQR_line_MHz": 13.0}}}, "ground_state": {"method": "r²SCAN+rVV10", "program": "dft", "energy_above_hull_meV_per_atom": 0, "magnetic_order": "antiferromagnetic"}, "notes_on_the_results": {"notes": ["By Löwdin's projections, Re's d orbitals hold 5.39 electrons, and dxy + dx²−y² − (dxz + dyz)/2 − dz² is +0.03, with z along the axis of Vzz. These counts move charge from anions to cations, so they compare only between sites with like neighbours, and to about 0.03 electron. A positive imbalance makes Vzz more positive, but uneven p orbitals, which aren't counted, often outweigh it.", "Where the asymmetry is near 1, Vzz's sign and axis say little."]}, "run_times": {"this_property": ["r²SCAN+rVV10 single point with electric field gradients (18 atoms, 72 k-points, spin-polarised, 800 eV cutoff): 94 s on 16 vCPUs (AMD EPYC).", "r²SCAN+rVV10 single point (18 atoms, 72 k-points, spin-polarised): 43 s on 16 vCPUs (Intel Xeon).", "Together these used 37 vCPU-minutes."]}}